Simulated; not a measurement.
{"material": "amorphous La₃₈Ti₃₃Zr₂₉ oxide", "nominal_atomic_percent": {"La": 13.52, "O": 64.41, "Ti": 11.74, "Zr": 10.32}, "how_its_cells_were_made": "The learned potential PET-MAD-S 1.6 cooled 6 melts of about 102 atoms (starting temperature 3700 to 4200 K) at 82 to 270 K/ps, with its pressure corrected to DFT's, to 45% of their starting temperature, and then to 300 K in a few ps. VASP, in r²SCAN+rVV10 without spin, then relaxed each glass's atoms and volume at 0 K. Springs kept the hot anions from pairing. So fast a quench leaves more disorder than a real glass has, and the composition may really crystallise or unmix.", "cell": "Number 6 of 6. One cell's values scatter about the glass's.", "atoms_in_the_cell": {"La": 14, "O": 65, "Ti": 12, "Zr": 10}, "structure": {"method": "A learned potential's quench, last relaxed in r²SCAN+rVV10 by our DFT code.", "cubic_cell_side_angstrom": 11.191, "positions_angstrom": {"La": [[4.68, 0.36, 8.12], [5.73, 8.56, 5.32], [2.04, 8.9, 4.1], [9.17, 9.14, 4.13], [7.4, 0.37, 11.04], [0.35, 1.01, 4.78], [7.98, 6.53, 7.83], [3.28, 0.35, 1.54], [6.53, 8.14, 1.68], [2.77, 7.12, 7.43], [2.14, 9.19, 10.41], [1.48, 4.24, 3.11], [5.09, 4.15, 6.7], [11.16, 2.52, 0.17]], "O": [[3.6, 5.06, 1.93], [11.16, 10.97, 7.61], [6.22, 4.85, 8.69], [9.07, 1.51, 7.01], [1.8, 6.83, 2.77], [1.45, 10.95, 3.06], [7.27, 1.51, 1.82], [8.18, 9.27, 0.37], [6.24, 6.19, 6.11], [2.49, 11.0, 8.86], [0.22, 1.67, 9.19], [11.01, 8.87, 0.15], [8.98, 5.41, 5.69], [2.41, 2.42, 4.31], [5.0, 1.92, 5.91], [5.6, 10.58, 1.38], [2.78, 9.01, 1.53], [7.41, 3.5, 5.96], [9.87, 2.8, 4.54], [9.28, 10.62, 9.53], [7.57, 4.04, 2.89], [8.74, 2.02, 9.74], [6.79, 7.2, 10.03], [9.58, 8.06, 8.78], [6.42, 5.63, 1.39], [4.2, 10.94, 3.96], [9.52, 7.8, 6.11], [4.25, 1.19, 10.48], [0.54, 2.5, 6.82], [7.61, 1.2, 4.3], [4.54, 7.72, 3.11], [0.23, 2.25, 2.49], [6.39, 2.17, 8.28], [1.16, 8.37, 8.44], [4.7, 2.02, 2.81], [0.63, 4.89, 0.99], [1.27, 0.12, 0.36], [2.39, 3.14, 0.17], [0.12, 4.9, 6.46], [6.95, 9.74, 3.58], [8.9, 4.23, 8.21], [7.66, 4.5, 10.7], [6.48, 8.34, 7.61], [2.79, 4.8, 6.76], [3.66, 5.03, 9.92], [5.24, 3.54, 0.14], [2.55, 0.56, 6.27], [2.83, 2.58, 8.41], [9.36, 3.48, 1.29], [0.89, 7.46, 5.94], [9.85, 0.09, 3.35], [3.55, 8.47, 5.85], [7.53, 7.14, 3.75], [9.72, 0.74, 0.93], [10.84, 5.96, 3.67], [9.35, 6.41, 1.18], [0.0, 9.84, 5.33], [4.0, 8.38, 9.0], [10.89, 8.71, 2.66], [1.76, 6.9, 0.05], [4.63, 7.23, 0.34], [6.04, 10.29, 9.57], [1.05, 4.71, 9.25], [6.28, 10.85, 6.45], [5.32, 4.55, 4.24]], "Ti": [[1.96, 5.13, 10.8], [10.68, 6.29, 5.41], [3.63, 1.26, 4.89], [3.45, 7.18, 1.8], [9.84, 0.93, 8.63], [5.79, 8.55, 9.22], [1.48, 0.88, 7.92], [1.54, 3.86, 7.64], [3.8, 2.89, 10.28], [8.27, 4.91, 1.23], [7.58, 3.46, 9.13], [9.47, 8.99, 10.33]], "Zr": [[9.06, 2.0, 2.74], [7.26, 5.32, 4.52], [5.28, 3.93, 2.35], [9.65, 3.54, 6.35], [5.61, 5.54, 10.64], [0.1, 6.99, 1.55], [11.11, 10.64, 1.7], [6.13, 0.35, 3.07], [10.97, 8.89, 7.13], [7.14, 1.43, 6.2]]}}, "density": {"method": "The volume that VASP's r²SCAN+rVV10 gave after the learned potential's quench.", "known_error": "It was 4% from the measured density (root mean square) in 45 oxide glasses and dense films.", "g_per_cm3": 5.3}, "thermal_conductivity": {"method": "Calculated by the harmonic theory of Allen and Feldman, in r²SCAN+rVV10 without spin, by our plane-wave PAW DFT code. That relaxed the cell's atoms again at its volume, to 0.003 eV/Å, and found its force constants by perturbation theory, at 500 eV and Γ. They were interpolated to 4×4×4 wavevectors, with the long-ranged forces of the Born charges. A mode's diffusivity sums its couplings to the others by the heat flux, and we gave that sum's delta function a Gaussian's standard deviation of 1 meV, which is four spacings of the lower half of the modes. The modes have Bose–Einstein statistics, and the structure is frozen at every temperature. Anharmonicity, the long free paths of sound waves, any electrons' heat and a film's interfaces are left out.", "known_error": "It usually reads low, and it failed its check on films. For about 55 bulk oxide glasses at room temperature, it gave a median 0.8 of the measured value, and 0.65 to 1.1 for eight in ten. About a quarter of those were measured as diffusivities, which we multiplied by our own heat capacities. For 19 oxide and nitride films the median was 0.8 too, but that range was 0.5 to 1.6, and it predicted the changes between one laboratory's films no better than assuming none. In–Zn and In–Ga–Zn oxides read 0.45 to 0.75, and no oxide of Hf or Zr could be checked. Other temperatures are nearly unchecked, and the cold values can be much lower still, as Si₃N₄'s was at 100 K.", "at_300_k_w_per_m_k": 0.854, "along_x_y_and_z_at_300_k_w_per_m_k": [0.85, 0.845, 0.867], "by_temperature_w_per_m_k": {"100 K": 0.418, "150 K": 0.586, "200 K": 0.707, "250 K": 0.793, "300 K": 0.854, "400 K": 0.93, "500 K": 0.973, "600 K": 0.998}}, "dielectric_response": {"method": "Perturbation theory in r²SCAN+rVV10 by our DFT code, on a shifted 2×2×2 mesh, with the ions' part from the harmonic modes at Γ. One soft mode can dominate that part in a cell.", "known_error": "These weren't themselves checked against measurements. In 356 oxide cells both constants were a median 2% above those of a method in VASP, whose static constant erred by about 25% against measured oxides. That one was 1.6 to 1.8 times too high for five of nine films with much La or Zr, and only 0.4 to 0.6 of the four highest measured constants, those of Nb₂O₅, SrTa₂O₆, LaLuO₃ and a bismuth borate.", "electronic_dielectric_constant": 4.55, "static_dielectric_constant": 22.8, "mean_born_charges_e": {"La": 4.29, "O": -2.55, "Ti": 4.59, "Zr": 5.07}}, "notes_on_the_results": {"remarks": ["1 of the 6 melts showed Bragg peaks at first, and ended amorphous only when cooled again, faster."]}, "run_times": ["r²SCAN+rVV10 relaxation, perturbation theory with a field and Allen–Feldman sums in our DFT code (101 atoms): 682 s on 16 vCPUs (AMD EPYC)."]}